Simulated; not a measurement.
{"formula": "La5Ga2Sb", "space_group": "I4/mcm", "property": "relaxed structure and formation energy", "method": {"name": "r²SCAN", "program": "dft", "known_error": "On alloys and other crystals with few anions or none in our tests, it missed measured formation enthalpies by 0.05 eV per atom and volumes by 1.5% on average. Its competing phases and elements may have used any of our builds. Put on one zero, their energies agreed within 0.13 meV per atom in nine of ten, but about one magnetic run in fifty ended in another state."}, "notes": ["The values with spin–orbit coupling rest on a further run, with no atom moved and the spins started along c. All the others leave it out.", "The hull is built from a list of measured and predicted phases of these elements, in the same method. Most of those were relaxed by a learned potential and then loosely by DFT, which in a few left the potential's cell as it was.", "The states at the Fermi level are averaged over about 0.1 eV.", "A label such as La1 counts that element's sites, in the structure's order.", "The formation energy is relative to double hcp La, α-Ga and rhombohedral Sb.", "Our list of phases has no other structure of this formula, so none was compared.", "r²SCAN can give a metal moments that are too large, or that the real one lacks, and can choose the wrong order."], "structure": {"cell": {"a": 8.473, "c": 13.788}, "sites": [["La", "4c", 0, 0, 0], ["La", "16l", 0.1657, 0.6657, 0.1453], ["Ga", "8h", 0.3731, 0.8731, 0], ["Sb", "4a", 0, 0, 0.25]], "relaxed_in": "r²SCAN", "before_relaxation": {"source": "a calculated one from the Alexandria database", "space_group": "I4/mcm", "cell": {"a": 8.547, "c": 13.449}, "sites": [["La", "4c", 0, 0, 0], ["La", "16l", 0.1638, 0.6638, 0.1462], ["Ga", "8h", 0.3666, 0.8666, 0], ["Sb", "4a", 0, 0, 0.25]]}}, "values": {"formation_energy_eV_per_atom": -0.762, "energy_above_hull_meV_per_atom": 9, "cohesive_energy_eV_per_atom": 4.25, "band_gap_eV": 0.0, "states_at_fermi_level_per_eV_per_atom": 0.77, "unenhanced_sommerfeld_coefficient_mJ_per_K2_per_mol_of_atoms": 1.81, "density_g_per_cm3": 6.41, "volume_Å3_per_atom": 30.93, "magnetic_order": "ferromagnetic", "kind_of_order_is_decided_in_this_method": true, "net_moment_μB_per_formula_unit": 0.36, "formation_energy_with_spin_orbit_eV_per_atom": -0.763, "band_gap_with_spin_orbit_eV": 0.0, "states_at_fermi_level_with_spin_orbit_per_eV_per_atom": 0.77, "dimensions_of_bonding": 3, "is_polar": false, "nearest_neighbours_Å": {"Ga–Ga": 3.04, "La–Ga": 3.19, "La–Sb": 3.45}, "neighbours": {"La1": "4 Ga at 3.34 Å, 2 Sb at 3.45 Å and 8 La at 3.74 Å", "La2": "3 Ga (1 at 3.19 and 2 at 3.20 Å), 2 Sb at 3.48 Å and 7 La at 3.52 to 4.03 Å", "Ga": "1 Ga at 3.04 Å and 8 La (2 at 3.19, 4 at 3.20 and 2 at 3.34 Å)", "Sb": "10 La (2 at 3.45 and 8 at 3.48 Å)"}, "lowest_mixture_of_other_formulas": [{"formula": "La5Ga3", "space_group": "P4/ncc", "share_of_atoms": 0.5, "formation_energy_eV_per_atom": -0.557, "structure_is_from": "the Materials Project"}, {"formula": "La2Sb", "space_group": "I4/mmm", "share_of_atoms": 0.375, "formation_energy_eV_per_atom": -1.083, "structure_is_from": "the Materials Project"}, {"formula": "LaGa", "space_group": "Cmcm", "share_of_atoms": 0.125, "formation_energy_eV_per_atom": -0.69, "structure_is_from": "the Materials Project"}], "energy_above_that_mixture_meV_per_atom": 9}, "notes_on_the_results": {"notes": ["DFT reaches this structure both by itself and after a learned potential has taken the relaxation's first steps. No distortion of lower symmetry was looked for, except any that an order of spins or orbitals brings, so the crystal may be unstable against one.", "The relaxed crystal is itself among the listed phases, one from Alexandria."]}, "run_times": {"relaxation_and_ground_state": ["The learned potential PET-MAD, first guess at the structure, which DFT may not use (16 atoms): 16 s on 4 vCPUs (AMD EPYC).", "r²SCAN single point, 5 runs (16 atoms): from 17 s (75 k-points, light settings) to 1.7 min (3×3×3 k-mesh, spin-polarised) on 4 vCPUs (Intel Xeon), summing to 6.0 min.", "r²SCAN single point, 10 runs (spin-polarised): from 17 s (16 atoms, 108 k-points, light settings) to 2.6 min (32 atoms, 64 k-points, light settings) on 16 vCPUs, summing to 8.6 min.", "r²SCAN relaxation, 4 runs (spin-polarised): from 26 s (16 atoms, 32 k-points, 3 steps) to 1.8 min (16 atoms, 75 k-points, 7 steps) on 16 vCPUs, summing to 4.3 min.", "r²SCAN single point with band energies (16 atoms, 200 k-points, bands at 61 k-points, spin-polarised): 1.8 min on 16 vCPUs (Intel Xeon).", "r²SCAN single point with density of states (16 atoms, 75 k-points, 600-point k-mesh for the density of states, spin-polarised): 85 s on 16 vCPUs (Intel Xeon).", "r²SCAN+SOC single point with density of states (16 atoms, 75 k-points, 600-point k-mesh for the density of states): 2.7 min on 16 vCPUs (AMD EPYC).", "Together these used 5.4 vCPU-hours."]}}